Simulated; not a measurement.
{"formula": "KPdH2Cl8", "space_group": "P-1", "property": "relaxed structure and formation energy", "method": {"name": "r²SCAN+rVV10", "program": "dft"}, "notes": ["The hull is built from a list of measured and predicted phases of these elements, in the same method. Most of those were relaxed by a learned potential and then loosely by DFT, which in a few left the potential's cell as it was.", "In our tests the cohesive energies of 22 transition metals missed by 0.4 eV per atom on average, and a compound carries its elements' errors in proportion.", "A label such as Cl1 counts that element's sites, in the structure's order.", "Our list of phases has no other structure of this formula, so none was compared.", "Where the moments lie on non-metals, the gap in r²SCAN+rVV10 can be far narrower than a hybrid functional's.", "r²SCAN+rVV10 can choose the wrong magnetic order, or give one to a crystal that really has none."], "caution": "Some of these results are doubtful; see the notes after them.", "values": {"formation_energy_eV_per_atom": -0.817, "energy_above_hull_meV_per_atom": 79, "cohesive_energy_eV_per_atom": 2.53, "band_gap_eV": 0.8, "gap_is_direct": false, "least_direct_gap_eV": 0.97, "density_g_per_cm3": 2.59, "volume_Å3_per_atom": 23.0, "magnetic_order": "ferromagnetic", "kind_of_order_is_decided_in_this_method": false, "net_moment_μB_per_formula_unit": 1.0, "dimensions_of_bonding": 3, "is_polar": false, "nearest_neighbours_Å": {"H–Cl": 1.32, "Pd–Cl": 2.32, "K–Cl": 3.14}, "neighbours": {"K": "10 Cl at 3.14 to 3.83 Å [2 more Cl at 4.12 Å]", "Pd": "6 Cl (4 at 2.32 and 2 at 2.33 Å) [PdCl₆ octahedron, angles 86 to 94°]", "H": "1 Cl at 1.32 Å, facing 1 Cl at 2.11 Å (Cl–H···Cl 157°)", "Cl1": "1 H at 2.11 Å (bonded to another atom), 1 Pd at 2.32 Å and 1 K at 3.19 Å", "Cl2": "1 Pd at 2.33 Å and 1 K at 3.14 Å", "Cl3": "1 Pd at 2.32 Å and 1 Cl at 2.67 Å (Pd–Cl–Cl 104°)", "Cl4": "1 H at 1.32 Å and 3 K (1 at 3.30, 1 at 3.66 and 1 at 3.83 Å)"}, "lowest_mixture_of_other_formulas": [{"formula": "K2PdCl6", "space_group": "Fm-3m", "share_of_atoms": 0.375, "formation_energy_eV_per_atom": -1.465, "structure_is_from": "the Materials Project"}, {"formula": "HCl", "space_group": "Cmc2_1", "share_of_atoms": 0.333, "formation_energy_eV_per_atom": -0.632, "structure_is_from": "the Materials Project"}, {"formula": "PdCl3", "space_group": "C2/c", "share_of_atoms": 0.167, "formation_energy_eV_per_atom": -0.661, "structure_is_by_analogy": true}, {"formula": "Cl2", "space_group": "Cmce", "share_of_atoms": 0.125, "formation_energy_eV_per_atom": -0.207, "structure_is_from": "the Materials Project"}], "energy_above_that_mixture_meV_per_atom": 79}, "structure": {"cell": {"a": 5.894, "b": 6.053, "c": 8.463, "alpha": 82.47, "beta": 84.39, "gamma": 67.4}, "sites": [["K", "1a", 0, 0, 0], ["Pd", "1b", 0, 0, 0.5], ["H", "2i", 0.1816, 0.3163, 0.1717], ["Cl", "2i", 0.1443, 0.6903, 0.7027], ["Cl", "2i", 0.2629, 0.7501, 0.3177], ["Cl", "2i", 0.2851, 0.1538, 0.5546], ["Cl", "2i", 0.3328, 0.3159, 0.0462]], "relaxed_in": "r²SCAN+rVV10", "before_relaxation": {"source": "a calculated one from the Alexandria database", "space_group": "P-1", "cell": {"a": 6.007, "b": 6.756, "c": 8.704, "alpha": 84.72, "beta": 83.77, "gamma": 68.8}, "sites": [["K", "1a", 0, 0, 0], ["Pd", "1b", 0, 0, 0.5], ["H", "2i", 0.1863, 0.3018, 0.1681], ["Cl", "2i", 0.1165, 0.7206, 0.6917], ["Cl", "2i", 0.2426, 0.7678, 0.3135], ["Cl", "2i", 0.292, 0.1234, 0.5648], ["Cl", "2i", 0.3281, 0.3085, 0.0417]]}}, "notes_on_the_results": {"notes": ["DFT reaches this structure both by itself and after a learned potential has taken the relaxation's first steps. No distortion of lower symmetry was looked for, except any that an order of spins or orbitals brings, so the crystal may be unstable against one.", "The crystal's strongest bonds, judged by their lengths, formed layers before its relaxation, and now form a three-dimensional network. A bond that joins them, K–Cl, has shortened from 4.36 to 3.83 Å.", "The formation energy is relative to bcc K, fcc Pd (ferromagnetic in r²SCAN+rVV10, unlike the real metal; the moments lower that metal by about 10 meV per Pd atom), H₂ molecules and Cl₂ molecules.", "The magnetic order is undecided, since the lowest states are too close to rank with confidence.", "The band gap runs from the top of the valence bands at a point near k = (0.01, 0.1, −0.19) in the majority spin to the bottom of the conduction bands at a point near k = (−0.18, 0.45, 0.35) in the other. The least direct gap within one spin lies at a point near k = (0.23, −0.26, 0.39). Here k is in the reciprocal axes of the conventional cell."], "on_the_method": {"known_error": "On compounds with a large volume per atom in our tests, it missed measured formation enthalpies by 0.06 eV per atom and volumes by 1.7% on average. Its competing phases and elements may have used any of our builds. Put on one zero, their energies agreed within 0.13 meV per atom in nine of ten, but about one magnetic run in fifty ended in another state."}}, "run_times": {"relaxation_and_ground_state": ["The learned potential PET-MAD, first guess at the structure, which DFT may not use (12 atoms): 19 s on 4 vCPUs (AMD EPYC).", "r²SCAN+rVV10 single point, 23 runs: from 4 s (12 atoms, 75 k-points, light settings) to 10 s (24 atoms, 48 k-points, spin-polarised, light settings) on 16 vCPUs (AMD EPYC), summing to 2.9 min.", "r²SCAN+rVV10 relaxation, 5 runs (spin-polarised): from 8 s (12 atoms, 48 k-points, 2 steps) to 21 s (12 atoms, 75 k-points, 11 steps) on 16 vCPUs (AMD EPYC), summing to 68 s.", "r²SCAN+rVV10 single point, 10 runs (spin-polarised, light settings): from 19 s (24 atoms, 40 k-points) to 44 s (24 atoms, 45 k-points) on 16 vCPUs (AMD EPYC), summing to 5.4 min.", "r²SCAN+rVV10 single point with band energies, 3 runs (12 atoms, 144 k-points, spin-polarised): from 10 s (bands at 15 k-points) to 22 s (bands at 267 k-points) on 16 vCPUs (AMD EPYC), summing to 43 s.", "Together these used 2.7 vCPU-hours."]}}